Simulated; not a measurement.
{"formula": "Li4GaOsO6", "space_group": "C2", "property": "refractive index and optical absorption", "method": {"name": "r²SCAN by independent particles, moved to HSE06's gap, without excitons, local fields, phonons or spin–orbit coupling", "program": "dft", "known_error": "We have no test on magnets, and in our tests on 54 other crystals with direct gaps over 1.2 eV, it missed the refractive index measured below the gap by 3% on average."}, "notes": ["In a magnet one shift for all transitions is crude, and those within an ion's own shell, which colour many such crystals, are missing. Its magnetic order, with its orbitals, has less symmetry than the given structure, and so adds to any difference between polarisations. Domains, or warmth, would average that part out. If p, d or f levels of Os form a band edge, spin–orbit coupling mixes them, which can brighten a weak or forbidden transition, though not one that parity forbids.", "Spin–orbit coupling, which is left out, may change the gap and this spectrum.", "The onsets share the error of HSE06's gap. In our one test on a magnet of a 4d or 5d metal HSE06's gap was about 2 eV wider than the measured one, and in 44 magnetic insulators of 3d metals it missed by 0.7 eV on average.", "The remaining notes are on the crystal's structure and ground state.", "With spin–orbit coupling a gap in r²SCAN is usually too narrow, so it needn't be nearer the real one than the gap without.", "The magnetic orders were compared without spin–orbit coupling, which is strong on Os, and can change which is lowest.", "r²SCAN can choose the wrong magnetic order, or give one to a crystal that really has none."], "caution": "The crystal's structure or ground state is in some doubt; see the notes after the results.", "structure": {"cell": {"a": 5.098, "b": 8.804, "c": 5.08, "beta": 109.82}, "sites": [["Li", "2a", 0, 0, 0], ["Li", "2a", 0, 0.3196, 0], ["Li", "2a", 0, 0.6618, 0], ["Li", "2b", 0, 0.16, 0.5], ["Ga", "2b", 0, 0.8272, 0.5], ["Os", "2b", 0, 0.493, 0.5], ["O", "4c", 0.2247, 0.6589, 0.7325], ["O", "4c", 0.2441, 0.4848, 0.2718], ["O", "4c", 0.2487, 0.8374, 0.2701]], "relaxed_in": "r²SCAN", "starting_structure": "a calculated one from the Open Quantum Materials Database"}, "values": {"refractive_index_at_long_wavelengths": 2.08, "electronic_permittivity": 4.33, "refractive_index_at_589_nm": 2.18, "refractive_index_at_589_nm_by_polarisation": {"perpendicular to the ab plane": 2.05, "at 24° from b": 2.19, "at 24° from a": 2.31}, "birefringence_at_long_wavelengths": 0.174, "birefringence_at_589_nm": 0.26, "abbe_number": 9.6, "onset_of_direct_absorption_at_1_per_μm_eV": 2.84, "onset_above_band_gap_eV": 0.1, "onset_of_direct_absorption_at_10_per_μm_eV": 3.02, "direct_absorption_at_589_nm_per_μm": 0, "efficiency_of_an_ideal_solar_cell_0.5_μm_thick_by_direct_absorption_percent": 5.9}, "ground_state": {"method": "r²SCAN", "program": "dft", "energy_above_hull_meV_per_atom": 11, "magnetic_order": "antiferromagnetic"}, "notes_on_the_results": {"notes": ["Every transition is moved up by 1.28 eV, which makes the least direct gap 2.84 eV, as in HSE06. The band gap in HSE06 is 2.74 eV, and without phonons nothing is absorbed between the two.", "The transition across r²SCAN's least direct gap is weak: its Kane energy 2|p|²/m is 0.04 eV, as a mean over polarisations. No transition at that point up to 3.0 eV higher has a mean Kane energy of 1 eV.", "The polarisations' onsets lie close together: their spread, from where one reaches 1 per μm to where all do, is 0.02 eV.", "Up to 10 eV, the mean ε₂, smoothed by 0.1 eV, has peaks of 2.7 at 3.2 eV, 4.0 at 5.2 eV and 6.3 at 8.9 eV.", "Sunlight (AM1.5G) offers 3.6 mA/cm² above the band gap of 2.74 eV, of which a film 500 nm thick on a mirror, with no reflection at its front, absorbs 2.6 by direct transitions. With only the radiative loss of a perfect absorber with that gap, a film's efficiency would be 5.9%.", "The remaining notes are on the crystal's structure and ground state.", "A non-collinear magnetic order, of which none was calculated, is likely to be lower.", "Without a U, the gap in r²SCAN of a compound with moments on an open d shell can be several times too narrow."]}, "run_times": {"this_property": ["HSE06 single point with band energies (24 atoms, 32 k-points, bands at 4 k-points, spin-polarised): 67 s on 16 vCPUs (Intel Xeon).", "r²SCAN single point with independent-particle optics (24 atoms, 192 k-points, 96-point k-mesh for the optics, 142 bands, k·p interpolation between the k-points, spin-polarised): 43 s on 16 vCPUs (AMD EPYC).", "r²SCAN single point with independent-particle optics (24 atoms, 192 k-points, 1 k-point for the optics, 41 empty bands, spin-polarised): 24 s on 16 vCPUs (AMD EPYC).", "Together these used 36 vCPU-minutes."]}}